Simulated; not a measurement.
{"property": "core-level binding energies and their shifts (XPS)", "surface": "bare Al(111)", "species": "MoO2Cl2 (dichlorodioxomolybdenum), adsorbed whole. Its Mo is bonded to 2 Al of the surface; 2 of its O are each bonded to 1 Al of the surface; 2 of its Cl are each bonded to 1 Al of the surface.", "structure_from": "r²SCAN+rVV10 in our DFT code relaxed it, after a search with a learned potential. It's the lowest structure found in which the adsorbate stays whole, but the search also met a lower product of a reaction. In that functional it lies at -2.31 eV from the clean slab and the free adsorbate.", "series": ["Core levels after adsorption of compounds of Mo on bare Al(111), changing the ligands", "Core levels after adsorption of MoO2Cl2 on the close-packed faces of bare metals, changing the metal"], "slab": "The slab was cut from the bulk crystal, with 4 atomic layers. The lowest 2 are held at the bulk's places. Here its cell has 64 Al, Mo, 2 O and 2 Cl in all, on 1.10 nm², which makes 0.91 of the added species per nm².", "definition": "A binding energy is the energy that takes one electron out of that atom's core shell, with the other electrons relaxed and the nuclei held, as in the main line of an X-ray photoelectron spectrum (XPS). It counts from the Fermi level. For a shift from a gas, the clean face's work function is added. A shift is this line less the other, so that a positive one is a higher binding energy. Its initial-state part is the change in the depth of the shell's Kohn–Sham level without a hole, and its final-state part is the rest, which is negative where the hole is better screened. Satellites, multiplets and vibrations are left out.", "method": "Plane-wave PAW DFT in VASP 6.6.1, in r²SCAN, RPBE and PBEsol, all on that one structure, with a cutoff of 450 eV, real-space projectors, Gaussian smearing of 0.15 eV, a Γ-centred 3×3 mesh, and the Coulomb kernel cut off across the vacuum. The PAW files are Al_GW, Mo_sv, O and Cl_GW. Each energy is the difference of two self-consistent total energies, with and without the hole (ΔSCF). The hole is spherical and has no spin, and the rest of the core is frozen. The runs have no spin. The electron goes to the Fermi level. Our own classical correction, for a charge and its mirror image with the calculated dipole, takes out the repulsion of the hole's periodic images. Charges are Bader's, from critic2, and count the hole's own. They're only a rough guide to a shift, since a hole makes its atom's basin swell, and the border between two atoms of one element moves easily. So a species' gain of Bader electrons overstates what the hole draws from the slab, most of all where its atom is bonded to the surface. A bond here is a distance within about 0.4 Å of the sum of two covalent radii.", "scale": "The calculation gives only differences, so each functional is made to match one measured line of each element, which no shift depends on: Mo 3d5/2 at 227.9 eV from the Fermi level in molybdenum (as given by the X-Ray Data Booklet); Cl 2p3/2 at 207.39 eV in HCl gas (as given by Beach, 1985); O 1s at 539.9 eV in H2O gas (as given by Ozaki et al., 2016); Al 2p3/2 at 72.7 eV from the Fermi level in aluminium (as given by Preobrajenski et al., 2021).", "known_errors": "Our lab check was on faces of metals, clean and with atoms or small molecules. r²SCAN missed 19 measured shifts of the substrate's own top atoms by 0.07 eV on average, or 20% of their mean size (RPBE by 0.06 eV and PBEsol by 0.06 eV), and by 0.1 at most, and had the right sign in 15 of the 15 of 0.2 eV or more. It missed 34 binding energies by 0.20 eV on average, or 0.05% (RPBE by 0.26 eV and PBEsol by 0.27 eV), and by 0.7 at most. In a change of those from one species or surface to another it missed by 0.29 eV, or 23% of the changes' mean size. That met our own marks. It had no case like this one, with such a species on this sort of substrate, so these values' errors may be larger. A transition metal's own line in a compound is less sure: r²SCAN missed 6 measured shifts of Ti, Cr, Fe and Co between gases by 0.45 eV on average, or 18% (HSE06 by 0.30 eV). The scale of Mo is set in a metallic crystal, and carries over to other materials less well. On such scales r²SCAN's binding energies of gases were off from measurements by -0.1 to +0.1 eV for Sn, -1.2 to -0.3 eV for Ti, -1.1 to -0.3 eV for Cr, +0.3 to +0.4 eV for Fe and +0.2 to +0.9 eV for Co (at most 0.3%), and no other element was tested. A distance between such a line and another element's has that error too, and shifts between like compounds should be surer. On the molecules by which we chose the PAW files, r²SCAN's shifts differed on average from those of all-electron PySCF, whose whole core relaxes, by 0.17 eV for Mo (3%; 4 molecules; 0.04 eV in the final-state part alone), 0.09 eV for Cl (3%; 7 molecules; 0.03 eV in the final-state part alone), 0.03 eV for O (2%; 8 molecules; 0.05 eV in the final-state part alone) and 0.15 eV for Al (6%; 6 molecules; 0.09 eV in the final-state part alone). In tests on Al, Cu or Ru, a line moved by 0.02 eV on average and 0.07 at most with the holes twice as far apart, at the same coverage (6 holes, in PBEsol); by 0.01 eV on average and 0.02 at most with a finer k-mesh (6 holes, in PBEsol); by 0.04 eV on average and 0.14 at most with a cutoff of 600 eV and exact projectors (6 holes, in r²SCAN). At the top of a tall species the holes' distance moved one by 0.11 eV. No thicker slab of a metal was tested. No shift of a surface species from a free molecule was checked against measurements, and such a one also has the error of the face's vacuum level. The lines are for this coverage, and include the field of the species in the other cells. In three PBEsol tests outside metals, a quarter of the coverage moved a line by 0.14 to 0.37 eV, or 14 to 27% of the species' change to the vacuum level. A line also depends on its structure: bonds 0.02 Å shorter moved one molecule's Hf 4f by 0.22 eV.", "doubts_on_the_structure": ["It counts as whole, but has 1 Mo–Cl bond stretched by over 18%, and so has gone part of the way to a reaction."], "not_calculated": "The lines of 1 further sort of atom in or beside the species.", "substrate": {"about": "Its own lines are of a hole in a supercell of 64 atoms of the bulk crystal, at the slab's calculated lattice. The scales' crystals have lattices of their own, so even a pure metal's line can differ a little from the one that sets its scale.", "binding_energy_eV": {"Al 2p3/2": {"r²SCAN": 72.65, "RPBE": 72.64, "PBEsol": 72.64}}, "clean_face's_work_function_eV": {"r²SCAN": 4.07, "RPBE": 3.97, "PBEsol": 4.1}, "work_function_with_the_species_in_r²SCAN_eV": 4.76}, "lines": [{"line": "Mo 3d5/2", "atom": "Mo1", "which_is": "Mo in MoO2Cl2, bonded to 2 O and 2 Cl, and to 2 Al of the surface", "atoms_like_it_with_itself": 1, "bond_lengths_ang": {"O": [1.84, 1.86], "Cl": [2.6, 2.69], "surface Al": [2.48, 3.15]}, "height_over_the_clean_face's_outermost_heavy_atom_ang": 2.0, "binding_energy_eV": {"r²SCAN": 228.56, "RPBE": 228.5, "PBEsol": 228.49}, "shifts": [{"from": "free MoO2Cl2's Mo bonded to 2 O and 2 Cl", "eV": {"r²SCAN": -6.98, "RPBE": -6.69, "PBEsol": -6.56}, "initial-state_part_in_r²SCAN_eV": -2.86, "final-state_part_in_r²SCAN_eV": -4.12}], "in_r²SCAN": {"bader_charge_without_and_with_the_hole_e": [0.6, 0.34], "species'_gain_of_bader_electrons_with_the_hole": 1.06, "correction_for_the_hole's_images_already_included_eV": 0.0}}, {"line": "Cl 2p3/2", "atom": "Cl2", "which_is": "Cl in MoO2Cl2, bonded to Mo, and to Al of the surface", "atoms_like_it_with_itself": 2, "bond_lengths_ang": {"Mo": [2.69], "surface Al": [2.39]}, "height_over_the_clean_face's_outermost_heavy_atom_ang": 2.6, "binding_energy_eV": {"r²SCAN": 198.57, "RPBE": 198.59, "PBEsol": 198.66}, "shifts": [{"from": "free MoO2Cl2's Cl bonded to Mo", "eV": {"r²SCAN": -3.9, "RPBE": -3.87, "PBEsol": -3.81}, "initial-state_part_in_r²SCAN_eV": -1.41, "final-state_part_in_r²SCAN_eV": -2.49}], "in_r²SCAN": {"bader_charge_without_and_with_the_hole_e": [-0.78, -0.12], "species'_gain_of_bader_electrons_with_the_hole": 0.52, "range_of_the_like_atoms'_initial-state_shifts_from_this_one_eV": [0.0, 0.09], "correction_for_the_hole's_images_already_included_eV": -0.02}}, {"line": "O 1s", "atom": "O3", "which_is": "O in MoO2Cl2, bonded to Mo, and to Al of the surface", "atoms_like_it_with_itself": 2, "bond_lengths_ang": {"Mo": [1.86], "surface Al": [1.79]}, "height_over_the_clean_face's_outermost_heavy_atom_ang": 2.1, "binding_energy_eV": {"r²SCAN": 529.44, "RPBE": 529.53, "PBEsol": 529.74}, "shifts": [{"from": "free MoO2Cl2's O bonded to Mo", "eV": {"r²SCAN": -4.88, "RPBE": -4.76, "PBEsol": -4.63}, "initial-state_part_in_r²SCAN_eV": -2.04, "final-state_part_in_r²SCAN_eV": -2.84}], "in_r²SCAN": {"bader_charge_without_and_with_the_hole_e": [-1.23, -0.82], "species'_gain_of_bader_electrons_with_the_hole": 0.77, "range_of_the_like_atoms'_initial-state_shifts_from_this_one_eV": [0.0, 0.32], "correction_for_the_hole's_images_already_included_eV": 0.0}}, {"line": "Al 2p3/2", "atom": "Al4", "which_is": "surface Al bonded to 6 Al, and to Cl and Mo of the species", "atoms_like_it_with_itself": 1, "bond_lengths_ang": {"Al": [2.79, 2.86, 2.86, 2.86, 2.89, 2.9], "species Cl": [2.31], "species Mo": [3.15]}, "height_over_the_clean_face's_outermost_heavy_atom_ang": 0.4, "binding_energy_eV": {"r²SCAN": 73.12, "RPBE": 73.13, "PBEsol": 73.12}, "shifts": [{"from": "the substrate's own line", "eV": {"r²SCAN": 0.47, "RPBE": 0.48, "PBEsol": 0.48}, "initial-state_part_in_r²SCAN_eV": 0.47, "final-state_part_in_r²SCAN_eV": 0.0}], "in_r²SCAN": {"bader_charge_without_and_with_the_hole_e": [0.65, -0.48], "correction_for_the_hole's_images_already_included_eV": 0.0}}, {"line": "Al 2p3/2", "atom": "Al5", "which_is": "surface Al bonded to 9 Al, and to Mo of the species", "atoms_like_it_with_itself": 1, "bond_lengths_ang": {"Al": "2.66 to 3.01", "species Mo": [2.48]}, "height_over_the_clean_face's_outermost_heavy_atom_ang": -0.2, "binding_energy_eV": {"r²SCAN": 72.15, "RPBE": 72.22, "PBEsol": 72.23}, "shifts": [{"from": "the substrate's own line", "eV": {"r²SCAN": -0.5, "RPBE": -0.43, "PBEsol": -0.41}, "initial-state_part_in_r²SCAN_eV": -0.58, "final-state_part_in_r²SCAN_eV": 0.08}], "in_r²SCAN": {"bader_charge_without_and_with_the_hole_e": [0.34, -1.45], "correction_for_the_hole's_images_already_included_eV": 0.0}}, {"line": "Al 2p3/2", "atom": "Al6", "which_is": "surface Al bonded to 6 Al, and to Cl of the species", "atoms_like_it_with_itself": 1, "bond_lengths_ang": {"Al": [2.81, 2.82, 2.83, 2.84, 2.88, 2.91], "species Cl": [2.39]}, "height_over_the_clean_face's_outermost_heavy_atom_ang": 0.4, "binding_energy_eV": {"r²SCAN": 73.13, "RPBE": 73.14, "PBEsol": 73.14}, "shifts": [{"from": "the substrate's own line", "eV": {"r²SCAN": 0.48, "RPBE": 0.49, "PBEsol": 0.5}, "initial-state_part_in_r²SCAN_eV": 0.54, "final-state_part_in_r²SCAN_eV": -0.06}], "in_r²SCAN": {"bader_charge_without_and_with_the_hole_e": [0.57, -0.57], "correction_for_the_hole's_images_already_included_eV": 0.0}}, {"line": "Al 2p3/2", "atom": "Al7", "which_is": "surface Al bonded to 7 Al, and to O of the species", "atoms_like_it_with_itself": 1, "bond_lengths_ang": {"Al": "2.75 to 3.01", "species O": [1.79]}, "height_over_the_clean_face's_outermost_heavy_atom_ang": 0.3, "binding_energy_eV": {"r²SCAN": 72.75, "RPBE": 72.78, "PBEsol": 72.77}, "shifts": [{"from": "the substrate's own line", "eV": {"r²SCAN": 0.1, "RPBE": 0.13, "PBEsol": 0.12}, "initial-state_part_in_r²SCAN_eV": -0.08, "final-state_part_in_r²SCAN_eV": 0.18}], "in_r²SCAN": {"bader_charge_without_and_with_the_hole_e": [1.03, -0.24], "correction_for_the_hole's_images_already_included_eV": 0.0}}], "agreement_of_the_functionals": {"shifts_whose_sign_they_agree_on": 6, "shifts_whose_sign_they_disagree_on": 0, "other_shifts_within_0.1_eV_of_zero_in_one_or_more": 1, "their_mean_span": "0.13 eV, or 5% of the shifts' mean size"}, "clean_face's_top_atoms'_binding_energies_in_r²SCAN_eV": ["Al bonded to 9 Al, 0.0 Å deep: 72.58", "Al bonded to 12 Al, 2.3 Å deep: 72.63"], "structure": {"about": "In Å, with z along the outward normal. The atoms with lines are numbered, and the rest of the species and the slab's nearest atoms follow.", "cell_ang": [[11.281, 0.0, 0.0], [-5.641, 9.77, 0.0], [0.0, 0.0, 20.0]], "atoms": ["Mo1 0.00 0.00 0.00", "Cl2 2.63 0.18 0.53", "O3 -1.84 0.23 0.05", "Al4 -0.36 2.67 -1.63", "Al5 0.97 0.29 -2.26", "Al6 3.71 0.24 -1.61", "Al7 -2.00 0.29 -1.73", "O 0.10 -1.84 0.10", "Cl 0.07 2.52 0.64", "Al -0.30 -2.23 -1.62", "Al -0.47 1.11 -4.34", "Al 2.46 1.05 -4.36", "Al 0.99 -1.40 -4.35", "Al -3.23 2.72 -2.04", "Al -4.79 0.25 -2.00", "Al -3.25 -2.20 -2.03", "Al 2.46 -2.24 -2.15", "Al 2.46 2.74 -2.10", "Al -1.78 5.11 -2.03", "Al 1.01 5.14 -2.05", "Al 5.21 -2.18 -2.01", "Al 5.22 2.69 -2.02", "Al -3.24 1.06 -4.31", "Al -1.78 -1.33 -4.22", "Al 0.99 3.48 -4.33", "Al -1.80 3.51 -4.33", "Al 3.84 -1.34 -4.35", "Al 5.21 1.07 -4.32"]}, "run_times": ["the ground state of a slab in VASP, in PBEsol and then RPBE and then r²SCAN (69 atoms): 298 s on 16 vCPUs (AMD EPYC).", "a core hole of a slab in VASP, in PBEsol and then RPBE and then r²SCAN, 7 runs (69 atoms): 297 to 678 s each on 16 vCPUs (AMD EPYC, Intel Xeon)."]}